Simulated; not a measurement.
{"formula": "MgAu5Al", "space_group": "P4/mmm", "property": "relaxed structure and formation energy", "method": {"name": "r²SCAN", "program": "our DFT code", "known_error": "On alloys and other crystals with few anions or none in our tests, it missed measured formation enthalpies by 0.05 eV per atom and volumes by 1.5% on average. Its competing phases and elements may have used any of our builds. Put on one zero, their energies agreed within 0.13 meV per atom in nine of ten, but about one magnetic run in fifty ended in another state."}, "notes": ["A learned potential took the relaxation's first steps, and DFT finished it. No distortion of lower symmetry was looked for, except any that an order of spins or orbitals brings, so the crystal may be unstable against one.", "The values with spin–orbit coupling rest on a further run, with no atom moved. All the others leave it out. In our tests on six compounds, our DFT code and VASP differed by 0.01 eV per atom on average in the coupling's effect on the formation energy.", "The hull is built from a list of measured and predicted phases of these elements, in the same method. Most of those were relaxed by a learned potential and then loosely by DFT, which in a few left the potential's cell as it was.", "In our tests the cohesive energies of 22 transition metals missed by 0.4 eV per atom on average, and a compound carries its elements' errors in proportion.", "The states at the Fermi level are averaged over about 0.1 eV.", "A label such as Au1 counts that element's sites, in the structure's order.", "The formation energy is relative to hcp Mg, fcc Au and fcc Al."], "structure": {"cell": {"a": 4.182, "c": 7.154}, "sites": [["Mg", "1a", 0, 0, 0], ["Au", "1c", 0.5, 0.5, 0], ["Au", "4i", 0, 0.5, 0.2853], ["Al", "1b", 0, 0, 0.5]], "relaxed_in": "r²SCAN", "before_relaxation": {"source": "a calculated one from the Alexandria database", "space_group": "P4/mmm", "cell": {"a": 4.233, "c": 7.193}, "sites": [["Mg", "1a", 0, 0, 0], ["Au", "1c", 0.5, 0.5, 0], ["Au", "4i", 0, 0.5, 0.2851], ["Al", "1b", 0, 0, 0.5]]}}, "values": {"formation_energy_eV_per_atom": -0.321, "energy_above_hull_meV_per_atom": 52, "cohesive_energy_eV_per_atom": 3.52, "band_gap_eV": 0.0, "states_at_fermi_level_per_eV_per_atom": 0.33, "unenhanced_sommerfeld_coefficient_mJ_per_K2_per_mol_of_atoms": 0.78, "density_g_per_cm3": 13.75, "volume_Å3_per_atom": 17.88, "magnetic_order": "none", "formation_energy_with_spin_orbit_eV_per_atom": -0.331, "band_gap_with_spin_orbit_eV": 0.0, "states_at_fermi_level_with_spin_orbit_per_eV_per_atom": 0.35, "dimensions_of_bonding": 3, "is_polar": false, "nearest_neighbours_Å": {"Au–Al": 2.59, "Au–Au": 2.92, "Mg–Au": 2.92}, "neighbours": {"Mg": "12 Au (8 at 2.92 and 4 at 2.96 Å) [cuboctahedron]", "Au1": "8 Au at 2.92 Å and 4 Mg at 2.96 Å [cuboctahedron]", "Au2": "2 Al at 2.59 Å (107° apart), 2 Mg at 2.92 Å and 7 Au (2 at 2.92, 4 at 2.96 and 1 at 3.07 Å)", "Al": "8 Au at 2.59 Å [cube]"}, "shortest_distances_of_other_pairs_Å": {"Mg–Al": 3.58}, "lowest_mixture_of_other_formulas": [{"formula": "Mg3Au10", "space_group": "P6_3/m", "share_of_atoms": 0.464, "formation_energy_eV_per_atom": -0.382, "structure_is_by_analogy": true}, {"formula": "Au7Al4", "space_group": "P2_1/m", "share_of_atoms": 0.393, "formation_energy_eV_per_atom": -0.349, "structure_is_from": "our own calculations"}, {"formula": "MgAu3", "space_group": "Cmcm", "share_of_atoms": 0.143, "formation_energy_eV_per_atom": -0.408, "structure_is_from": "the Materials Project"}], "energy_above_that_mixture_meV_per_atom": 52}, "notes_on_the_results": {"notes": ["Another structure of this formula, one built by analogy with a form of Au₅CdAl, in space group P4/mmm too but with its atoms arranged differently, lies 46 meV per atom below the crystal. That structure has a formation energy of −0.367 eV per atom and 17.8 Å³ per atom, and is listed with 7 atoms in its primitive cell. On its own mesh of k-points, that structure's gap is zero in r²SCAN.", "No lower state came from starting with parallel spins."]}, "run_times": {"relaxation_and_ground_state": ["The learned potential PET-MAD, first guess at the structure, which DFT may not use (7 atoms): 13 s on 4 vCPUs (AMD EPYC).", "Our DFT code, r²SCAN single point, 5 runs (7 atoms): from 10 s (64 k-points, spin-polarised) to 24 s (720 k-points) on 4 vCPUs (Intel Xeon), summing to 87 s.", "Our DFT code, r²SCAN relaxation (7 atoms, 294 k-points, 7 steps): 22 s on 4 vCPUs (Intel Xeon).", "Our DFT code, r²SCAN relaxation (7 atoms, 720 k-points, 5 steps): 15 s on 16 vCPUs (Intel Xeon).", "Our DFT code, r²SCAN single point with band energies (7 atoms, 384 k-points, bands at 179 k-points): 22 s on 4 vCPUs (Intel Xeon).", "Our DFT code, r²SCAN single point with density of states (7 atoms, 144 k-points, 1,152-point k-mesh for the density of states): 29 s on 4 vCPUs (Intel Xeon).", "Our DFT code, r²SCAN+SOC single point with density of states (7 atoms, 144 k-points, 1,152-point k-mesh for the density of states): 26 s on 16 vCPUs (Intel Xeon).", "Together these used 22 vCPU-minutes."]}}